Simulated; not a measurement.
{"formula": "Nb2Te3O11", "space_group": "P2_12_12", "property": "infrared spectrum", "method": {"name": "r²SCAN, from the harmonic vibrations at Γ and the Born charges", "program": "dft", "known_error": "In our tests of r²SCAN on 200 measured infrared and Raman lines of 41 crystals, half of the frequencies were within 1.6% and nine in ten within 7%, soft ones worst, but no intensity was compared with a measurement."}, "notes": ["By symmetry, the optical modes are 23A, seen in Raman spectra alone; and 22B1 + 24B2 + 24B3, seen in both Raman and infrared spectra.", "Only a few kinds of bond are examined in naming a mode's motion, so it may also stretch others.", "The lines are at their harmonic, transverse frequencies, and a negative one is imaginary. Stability away from Γ wasn't calculated. Intensities are areas, averaged over directions and for a mole of the formula as it's written. A relative one has the largest as 100, and is null where symmetry forbids the line. Brackets give the direction of the field that is absorbed. Only the main shares of the kinetic energy are given.", "The values leave out spin–orbit coupling.", "The remaining notes are on the crystal's structure and ground state.", "In a wide-gap oxide of Ti, V, Nb, Ta, Mo or W, the gap in r²SCAN is typically 0 to 15% below the measured edge of absorption, by our tests."], "caution": "Some of these results are doubtful; see the notes after them.", "structure": {"cell": {"a": 7.8, "b": 15.764, "c": 4.028}, "sites": [["Nb", "4c", 0.1284, 0.3983, 0.2523], ["Te", "2a", 0, 0, 0.1372], ["Te", "4c", 0.1902, 0.2032, 0.8587], ["O", "2b", 0, 0.5, 0.1959], ["O", "4c", 0.0819, 0.6722, 0.2114], ["O", "4c", 0.1366, 0.1148, 0.1597], ["O", "4c", 0.1461, 0.9563, 0.8063], ["O", "4c", 0.1485, 0.3933, 0.697], ["O", "4c", 0.2486, 0.782, 0.8123]], "relaxed_in": "r²SCAN", "starting_structure": "a measured one from the Crystallography Open Database"}, "values": {"infrared_active_lines": 70, "strongest_line_cm-1": 639, "its_intensity_km_per_mol": 3734, "total_intensity_km_per_mol": 24230, "highest_polar_longitudinal_frequency_cm-1": 952, "lines": [{"frequency_cm-1": -16, "symmetry": "B2 (∥ b)", "relative_intensity": 3, "raman_active": true, "kinetic_energy": "O 67%, Te 25%"}, {"frequency_cm-1": 46, "symmetry": "B3 (∥ a)", "relative_intensity": 0, "raman_active": true, "kinetic_energy": "Te 70%, O 24%"}, {"frequency_cm-1": 47, "symmetry": "B2 (∥ b)", "relative_intensity": 0, "raman_active": true, "kinetic_energy": "Te 53%, O 32%"}, {"frequency_cm-1": 57, "symmetry": "B2 (∥ b)", "relative_intensity": 0, "raman_active": true, "kinetic_energy": "Te 46%, O 29%, Nb 25%"}, {"frequency_cm-1": 59, "symmetry": "A", "relative_intensity": null, "raman_active": true, "kinetic_energy": "Te 57%, O 21%, Nb 21%"}, {"frequency_cm-1": 67, "symmetry": "A", "relative_intensity": null, "raman_active": true, "kinetic_energy": "Te 67%, O 23%"}, {"frequency_cm-1": 76, "symmetry": "B1 (∥ c)", "relative_intensity": 0, "raman_active": true, "kinetic_energy": "Te 50%, O 35%, Nb 15%"}, {"frequency_cm-1": 79, "symmetry": "B3 (∥ a)", "relative_intensity": 0, "raman_active": true, "kinetic_energy": "Te 68%, O 21%"}, {"frequency_cm-1": 89, "symmetry": "B3 (∥ a)", "relative_intensity": 0, "raman_active": true, "kinetic_energy": "Nb 41%, O 40%, Te 19%"}, {"frequency_cm-1": 93, "symmetry": "B3 (∥ a)", "relative_intensity": 0, "raman_active": true, "kinetic_energy": "Te 48%, O 41%"}, {"frequency_cm-1": 98, "symmetry": "A", "relative_intensity": null, "raman_active": true, "kinetic_energy": "Te 61%, O 21%, Nb 17%"}, {"frequency_cm-1": 100, "symmetry": "A", "relative_intensity": null, "raman_active": true, "kinetic_energy": "O 57%, Te 38%"}, {"frequency_cm-1": 107, "symmetry": "B2 (∥ b)", "relative_intensity": 2, "raman_active": true, "kinetic_energy": "Nb 38%, Te 37%, O 25%"}, {"frequency_cm-1": 109, "symmetry": "B1 (∥ c)", "relative_intensity": 0, "raman_active": true, "kinetic_energy": "O 49%, Te 39%"}, {"frequency_cm-1": 116, "symmetry": "B1 (∥ c)", "relative_intensity": 0, "raman_active": true, "kinetic_energy": "Te 57%, O 27%, Nb 16%"}, {"frequency_cm-1": 125, "symmetry": "B3 (∥ a)", "relative_intensity": 0, "raman_active": true, "kinetic_energy": "O 51%, Te 27%, Nb 22%"}, {"frequency_cm-1": 131, "symmetry": "B2 (∥ b)", "relative_intensity": 2, "raman_active": true, "kinetic_energy": "O 43%, Te 34%, Nb 22%"}, {"frequency_cm-1": 138, "symmetry": "B1 (∥ c)", "relative_intensity": 0, "raman_active": true, "kinetic_energy": "Te 51%, O 32%, Nb 17%"}, {"frequency_cm-1": 143, "symmetry": "A", "relative_intensity": null, "raman_active": true, "kinetic_energy": "O 42%, Nb 37%, Te 21%"}, {"frequency_cm-1": 146, "symmetry": "B3 (∥ a)", "relative_intensity": 3, "raman_active": true, "kinetic_energy": "O 47%, Te 31%, Nb 21%"}, {"frequency_cm-1": 146, "symmetry": "B2 (∥ b)", "relative_intensity": 3, "raman_active": true, "kinetic_energy": "Te 58%, O 33%"}, {"frequency_cm-1": 161, "symmetry": "B1 (∥ c)", "relative_intensity": 0, "raman_active": true, "kinetic_energy": "O 43%, Te 34%, Nb 22%"}, {"frequency_cm-1": 161, "symmetry": "B2 (∥ b)", "relative_intensity": 4, "raman_active": true, "kinetic_energy": "O 52%, Te 31%, Nb 17%"}, {"frequency_cm-1": 162, "symmetry": "A", "relative_intensity": null, "raman_active": true, "kinetic_energy": "Te 46%, O 43%"}, {"frequency_cm-1": 164, "symmetry": "B3 (∥ a)", "relative_intensity": 2, "raman_active": true, "kinetic_energy": "Te 39%, Nb 38%, O 23%"}, {"frequency_cm-1": 170, "symmetry": "B1 (∥ c)", "relative_intensity": 0, "raman_active": true, "kinetic_energy": "O 85%"}, {"frequency_cm-1": 190, "symmetry": "A", "relative_intensity": null, "raman_active": true, "kinetic_energy": "O 70%, Nb 22%"}, {"frequency_cm-1": 193, "symmetry": "B2 (∥ b)", "relative_intensity": 43, "raman_active": true, "kinetic_energy": "O 63%, Te 27%"}, {"frequency_cm-1": 204, "symmetry": "B3 (∥ a)", "relative_intensity": 14, "raman_active": true, "kinetic_energy": "O 77%"}, {"frequency_cm-1": 207, "symmetry": "B2 (∥ b)", "relative_intensity": 4, "raman_active": true, "kinetic_energy": "O 65%, Nb 24%"}, {"frequency_cm-1": 209, "symmetry": "B1 (∥ c)", "relative_intensity": 3, "raman_active": true, "kinetic_energy": "O 62%, Nb 31%"}, {"frequency_cm-1": 211, "symmetry": "B3 (∥ a)", "relative_intensity": 3, "raman_active": true, "kinetic_energy": "O 68%, Te 21%"}, {"frequency_cm-1": 214, "symmetry": "B3 (∥ a)", "relative_intensity": 2, "raman_active": true, "kinetic_energy": "O 86%"}, {"frequency_cm-1": 214, "symmetry": "A", "relative_intensity": null, "raman_active": true, "kinetic_energy": "O 60%, Te 21%, Nb 18%"}, {"frequency_cm-1": 224, "symmetry": "B2 (∥ b)", "relative_intensity": 7, "raman_active": true, "kinetic_energy": "O 82%"}, {"frequency_cm-1": 226, "symmetry": "A", "relative_intensity": null, "raman_active": true, "kinetic_energy": "O 86%"}, {"frequency_cm-1": 229, "symmetry": "B1 (∥ c)", "relative_intensity": 0, "raman_active": true, "kinetic_energy": "O 60%, Te 29%"}, {"frequency_cm-1": 243, "symmetry": "B2 (∥ b)", "relative_intensity": 20, "raman_active": true, "kinetic_energy": "O 55%, Te 36%"}, {"frequency_cm-1": 252, "symmetry": "B1 (∥ c)", "relative_intensity": 1, "raman_active": true, "kinetic_energy": "O 91%"}, {"frequency_cm-1": 261, "symmetry": "B3 (∥ a)", "relative_intensity": 4, "raman_active": true, "kinetic_energy": "O 82%, Te 16%"}, {"frequency_cm-1": 264, "symmetry": "A", "relative_intensity": null, "raman_active": true, "kinetic_energy": "O 85%"}, {"frequency_cm-1": 275, "symmetry": "A", "relative_intensity": null, "raman_active": true, "kinetic_energy": "O 97%"}, {"frequency_cm-1": 277, "symmetry": "B2 (∥ b)", "relative_intensity": 19, "raman_active": true, "kinetic_energy": "O 72%, Nb 22%"}, {"frequency_cm-1": 277, "symmetry": "B1 (∥ c)", "relative_intensity": 0, "raman_active": true, "kinetic_energy": "O 91%"}, {"frequency_cm-1": 281, "symmetry": "B2 (∥ b)", "relative_intensity": 0, "raman_active": true, "kinetic_energy": "O 86%"}, {"frequency_cm-1": 283, "symmetry": "B3 (∥ a)", "relative_intensity": 14, "raman_active": true, "kinetic_energy": "O 85%"}, {"frequency_cm-1": 294, "symmetry": "A", "relative_intensity": null, "raman_active": true, "kinetic_energy": "O 87%"}, {"frequency_cm-1": 298, "symmetry": "B1 (∥ c)", "relative_intensity": 2, "raman_active": true, "kinetic_energy": "O 86%"}, {"frequency_cm-1": 301, "symmetry": "A", "relative_intensity": null, "raman_active": true, "kinetic_energy": "O 86%"}, {"frequency_cm-1": 302, "symmetry": "B1 (∥ c)", "relative_intensity": 4, "raman_active": true, "kinetic_energy": "O 84%, Nb 15%"}, {"frequency_cm-1": 302, "symmetry": "B3 (∥ a)", "relative_intensity": 15, "raman_active": true, "kinetic_energy": "O 64%, Nb 24%"}, {"frequency_cm-1": 318, "symmetry": "A", "relative_intensity": null, "raman_active": true, "kinetic_energy": "O 56%, Nb 38%"}, {"frequency_cm-1": 330, "symmetry": "B2 (∥ b)", "relative_intensity": 0, "raman_active": true, "kinetic_energy": "O 87%"}, {"frequency_cm-1": 336, "symmetry": "B3 (∥ a)", "relative_intensity": 4, "raman_active": true, "kinetic_energy": "O 88%"}, {"frequency_cm-1": 346, "symmetry": "B1 (∥ c)", "relative_intensity": 2, "raman_active": true, "kinetic_energy": "O 72%, Nb 19%"}, {"frequency_cm-1": 348, "symmetry": "B2 (∥ b)", "relative_intensity": 2, "raman_active": true, "kinetic_energy": "O 93%"}, {"frequency_cm-1": 352, "symmetry": "B3 (∥ a)", "relative_intensity": 1, "raman_active": true, "kinetic_energy": "O 95%"}, {"frequency_cm-1": 353, "symmetry": "A", "relative_intensity": null, "raman_active": true, "kinetic_energy": "O 87%"}, {"frequency_cm-1": 361, "symmetry": "B3 (∥ a)", "relative_intensity": 10, "raman_active": true, "kinetic_energy": "O 88%"}, {"frequency_cm-1": 363, "symmetry": "B2 (∥ b)", "relative_intensity": 5, "raman_active": true, "kinetic_energy": "O 63%, Nb 27%"}, {"frequency_cm-1": 367, "symmetry": "B1 (∥ c)", "relative_intensity": 7, "raman_active": true, "kinetic_energy": "O 86%"}, {"frequency_cm-1": 374, "symmetry": "B3 (∥ a)", "relative_intensity": 14, "raman_active": true, "kinetic_energy": "O 68%, Nb 20%"}, {"frequency_cm-1": 382, "symmetry": "B2 (∥ b)", "relative_intensity": 1, "raman_active": true, "kinetic_energy": "O 85%"}, {"frequency_cm-1": 391, "symmetry": "A", "relative_intensity": null, "raman_active": true, "kinetic_energy": "O 68%, Nb 28%"}, {"frequency_cm-1": 410, "symmetry": "B1 (∥ c)", "relative_intensity": 0, "raman_active": true, "kinetic_energy": "O 62%, Nb 36%"}, {"frequency_cm-1": 435, "symmetry": "A", "relative_intensity": null, "raman_active": true, "kinetic_energy": "O 71%, Nb 19%"}, {"frequency_cm-1": 435, "symmetry": "B3 (∥ a)", "relative_intensity": 5, "raman_active": true, "kinetic_energy": "O 77%"}, {"frequency_cm-1": 436, "symmetry": "B1 (∥ c)", "relative_intensity": 11, "raman_active": true, "kinetic_energy": "O 75%"}, {"frequency_cm-1": 445, "symmetry": "A", "relative_intensity": null, "raman_active": true, "kinetic_energy": "O 71%, Nb 16%"}, {"frequency_cm-1": 454, "symmetry": "B2 (∥ b)", "relative_intensity": 6, "raman_active": true, "kinetic_energy": "O 87%"}, {"frequency_cm-1": 475, "symmetry": "B1 (∥ c)", "relative_intensity": 11, "raman_active": true, "kinetic_energy": "O 71%, Nb 22%"}, {"frequency_cm-1": 578, "symmetry": "B3 (∥ a)", "relative_intensity": 10, "raman_active": true, "kinetic_energy": "O 89%", "motion": "stretches Te–O"}, {"frequency_cm-1": 581, "symmetry": "B2 (∥ b)", "relative_intensity": 33, "raman_active": true, "kinetic_energy": "O 87%", "motion": "stretches Te–O"}, {"frequency_cm-1": 619, "symmetry": "B2 (∥ b)", "relative_intensity": 69, "raman_active": true, "kinetic_energy": "O 95%", "motion": "stretches Nb–O"}, {"frequency_cm-1": 639, "symmetry": "B3 (∥ a)", "relative_intensity": 100, "raman_active": true, "kinetic_energy": "O 94%", "motion": "stretches Te–O and Nb–O"}, {"frequency_cm-1": 650, "symmetry": "B2 (∥ b)", "relative_intensity": 26, "raman_active": true, "kinetic_energy": "O 93%", "motion": "stretches Te–O"}, {"frequency_cm-1": 656, "symmetry": "B1 (∥ c)", "relative_intensity": 13, "raman_active": true, "kinetic_energy": "O 94%", "motion": "stretches Te–O"}, {"frequency_cm-1": 656, "symmetry": "A", "relative_intensity": null, "raman_active": true, "kinetic_energy": "O 93%", "motion": "stretches Te–O"}, {"frequency_cm-1": 672, "symmetry": "A", "relative_intensity": null, "raman_active": true, "kinetic_energy": "O 92%", "motion": "stretches Te–O"}, {"frequency_cm-1": 674, "symmetry": "B3 (∥ a)", "relative_intensity": 4, "raman_active": true, "kinetic_energy": "O 93%", "motion": "stretches Te–O"}, {"frequency_cm-1": 678, "symmetry": "B3 (∥ a)", "relative_intensity": 0, "raman_active": true, "kinetic_energy": "O 90%", "motion": "stretches Nb–O"}, {"frequency_cm-1": 678, "symmetry": "B2 (∥ b)", "relative_intensity": 0, "raman_active": true, "kinetic_energy": "O 90%", "motion": "stretches Nb–O"}, {"frequency_cm-1": 681, "symmetry": "A", "relative_intensity": null, "raman_active": true, "kinetic_energy": "O 91%", "motion": "stretches Nb–O"}, {"frequency_cm-1": 681, "symmetry": "B1 (∥ c)", "relative_intensity": 98, "raman_active": true, "kinetic_energy": "O 91%", "motion": "stretches Nb–O"}, {"frequency_cm-1": 771, "symmetry": "B1 (∥ c)", "relative_intensity": 0, "raman_active": true, "kinetic_energy": "O 92%", "motion": "stretches Te–O"}, {"frequency_cm-1": 803, "symmetry": "B2 (∥ b)", "relative_intensity": 9, "raman_active": true, "kinetic_energy": "O 95%", "motion": "stretches Te–O and Nb–O"}, {"frequency_cm-1": 814, "symmetry": "A", "relative_intensity": null, "raman_active": true, "kinetic_energy": "O 94%", "motion": "stretches Te–O"}, {"frequency_cm-1": 819, "symmetry": "B1 (∥ c)", "relative_intensity": 3, "raman_active": true, "kinetic_energy": "O 94%", "motion": "stretches Te–O"}, {"frequency_cm-1": 842, "symmetry": "B3 (∥ a)", "relative_intensity": 15, "raman_active": true, "kinetic_energy": "O 92%", "motion": "stretches Te–O and Nb–O"}, {"frequency_cm-1": 875, "symmetry": "A", "relative_intensity": null, "raman_active": true, "kinetic_energy": "O 96%", "motion": "stretches Te–O and Nb–O"}, {"frequency_cm-1": 886, "symmetry": "B1 (∥ c)", "relative_intensity": 2, "raman_active": true, "kinetic_energy": "O 96%", "motion": "stretches Te–O and Nb–O"}, {"frequency_cm-1": 929, "symmetry": "B2 (∥ b)", "relative_intensity": 4, "raman_active": true, "kinetic_energy": "O 96%", "motion": "stretches Nb–O"}, {"frequency_cm-1": 932, "symmetry": "B3 (∥ a)", "relative_intensity": 7, "raman_active": true, "kinetic_energy": "O 96%", "motion": "stretches Nb–O"}]}, "ground_state": {"method": "r²SCAN", "program": "dft", "energy_above_hull_meV_per_atom": 0, "magnetic_order": "none"}, "notes_on_the_results": {"notes": ["The second strongest line, at 681 cm⁻¹, is 98% as strong as the strongest, so a small error could make them change places.", "The Born charges, as means over directions and each element's atoms, are 7.30 for Nb, 4.24 for Te and −2.48 for O. A line's dipole needn't follow from the mean Born charges, since their principal values run from 2.94 to 7.00 for Te and from −6.80 to −0.87 for O.", "The lowest vibration at Γ, at 16i cm⁻¹, is too near zero to tell whether the crystal would distort."]}, "run_times": {"this_property": ["r²SCAN DFPT Γ-point phonons, permittivity and Born charges with their ground state (32 atoms, 16 k-points, further k-points of its own for the field's response): 2.4 min on 16 vCPUs (AMD EPYC).", "r²SCAN DFPT Γ-point phonons with their ground state (32 atoms, 80 k-points): 8.1 min on 16 vCPUs (AMD EPYC).", "Together these used 2.8 vCPU-hours."]}}